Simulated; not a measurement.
{"formula": "Rb2GdF6", "space_group": "P-62m", "property": "plasma frequency and Fermi velocity", "method": {"name": "r²SCAN", "program": "The DFT code and BoltzTraP2 26.3.1", "known_error": "In our tests on 28 metals, its plasma frequencies missed the measured ones by 13% in the median and were mostly too high, most of all in the magnets Fe and FeSn, at 1.7 and 2.6 times the measured."}, "notes": ["BoltzTraP2 interpolated the bands from 720 irreducible k-points. The sums over the Fermi surface are at 300 K, without spin–orbit coupling. The plasma frequency is Drude's, unscreened. All electrons are taken to have one mean free path λ, which isn't calculated. Correlations that make electrons heavier are left out.", "These are the figures of the magnetic order that is given, and can change much with that order.", "The remaining notes are on the crystal's structure and ground state.", "Without a U, r²SCAN can turn an insulating oxide or halide with moments into a metal.", "r²SCAN can choose the wrong magnetic order in a metal."], "caution": "Some of these results are doubtful; see the notes after them.", "values": {"plasma_frequency_eV": 0.7, "rms_fermi_velocity_1e5_m_per_s": 0.57, "resistivity_times_mean_free_path_1e-16_ohm_m2": 63.8, "lowest_plasma_frequency_eV": 0.32, "highest_plasma_frequency_eV": 1.12, "resistivity_times_mean_free_path_along_best_axis_1e-16_ohm_m2": 26.9, "resistivity_times_mean_free_path_along_worst_axis_1e-16_ohm_m2": 204, "spin_polarisation_of_current_percent": -100}, "structure": {"cell": {"a": 6.893, "c": 3.67}, "sites": [["Rb", "2c", "1/3", "2/3", 0], ["Gd", "1b", 0, 0, 0.5], ["F", "3f", 0.2205, 0, 0], ["F", "3g", 0.6663, 0, 0.5]], "relaxed_in": "r²SCAN", "starting_structure": "a calculated one from the Alexandria database"}, "ground_state": {"method": "r²SCAN", "program": "dft", "energy_above_hull_meV_per_atom": 55, "magnetic_order": "ferromagnetic", "kind_of_order_is_decided_in_this_method": false}, "notes_on_the_results": {"notes": ["The plasma frequency is 0.32 eV in the ab plane and 1.12 along c, with a root mean square of 0.70.", "The resistivity times λ is 204 × 10⁻¹⁶ Ω m² in the ab plane and 26.9 along c, with a harmonic mean of 63.8.", "The mean plasma frequency is 0.03 eV for the majority spin and 0.69 eV for the minority spin, which add in squares. In these sums the two spins have 0.02 and 0.95 states per eV and atom, with root-mean-square velocities of 0.18 and 0.57 × 10⁵ m/s. With one relaxation time, the current's spin polarisation is 100%, in favour of the minority spin.", "Its free electrons move almost only along one direction. Such a metal often opens a gap by a Peierls distortion, which needs a larger cell or less symmetry than the relaxation allows.", "The remaining notes are on the crystal's structure and ground state.", "Another structure of this formula, one built by analogy with a form of Rb₂TbF₆, in space group C2/c, lies 12 meV per atom below the crystal.", "The magnetic order is undecided, since the lowest states are too close to rank with confidence."]}, "run_times": {"this_property": ["r²SCAN single point with band energies, 7 runs (9 atoms, 1,024 k-points, spin-polarised): from 26 s (bands at 140 k-points) to 64 s (bands at 720 k-points) on 16 vCPUs (Intel Xeon), summing to 5.0 min.", "BoltzTraP2, band interpolation and Boltzmann transport, 4 runs (9 atoms, 13 bands): from 5 s (56 irreducible k-points) to 11 s (720 irreducible k-points) on 4 vCPUs (AMD EPYC), summing to 27 s.", "Together these used 83 vCPU-minutes."]}}